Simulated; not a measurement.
{"formula": "InAl7N8", "space_group": "Cm", "property": "phonon spectrum", "method": {"name": "harmonic phonons by finite displacements in r²SCAN", "program": "The DFT code for the forces and phonopy 4.13 for the interpolation, with our own scripts for the force constants and sums", "known_error": "In our tests of r²SCAN on insulators without moments, the highest optical frequency at Γ, without any longitudinal shift, was typically 1.3% from the measured one (91 crystals) and the entropy at 298 K 1.2% (62), with nine in ten within about 6 and 4%, but one soft polar mode was 30% too low."}, "notes": ["The force constants are from frozen waves at 6 distinct wavevectors, on a superlattice that is at least 11 Å across.", "The LO–TO splitting is from Born charges and ε∞ found by perturbation theory with r²SCAN.", "The optical frequencies at Γ are without the shift of the longitudinal modes.", "The sums over the modes are given whether or not the crystal survives to each temperature, and leave out anharmonicity and thermal expansion.", "An instability between the calculated wavevectors could be missed, as could a weak one to a uniform strain.", "The Debye temperature is that of a Debye spectrum with the same mean frequency, and can lie far from the usual one, which rests on the sound waves.", "The dispersion's lines are in the reciprocal axes of the conventional cell, and run from Γ up to the wave that doubles the primitive cell. A point with * is interpolated, which is least sure for the lowest branches, and can make a real mode imaginary. At ζ = 0 the longitudinal modes have their shift for that direction.", "Wavevectors q are in the reciprocal axes of the conventional cell.", "The remaining notes are on the crystal's structure and ground state.", "The gap in r²SCAN is typically 20 to 30% too narrow, by our tests."], "structure": {"cell": {"a": 10.17, "b": 6.314, "c": 7.463, "beta": 132.77}, "sites": [["In", "2a", 0, 0, 0], ["Al", "2a", 0.0872, 0, 0.6678], ["Al", "2a", 0.5007, 0, 0.0077], ["Al", "2a", 0.5767, 0, 0.6676], ["Al", "4b", 0.2497, 0.2528, 0.5039], ["Al", "4b", 0.3372, 0.2498, 0.1753], ["N", "2a", 0.2086, 0, 0.0022], ["N", "2a", 0.277, 0, 0.6696], ["N", "2a", 0.6919, 0, 0.0059], ["N", "2a", 0.7505, 0, 0.6437], ["N", "4b", 0.0273, 0.2674, 0.1858], ["N", "4b", 0.4389, 0.2528, 0.5055]], "relaxed_in": "r²SCAN", "starting_structure": "an ordered model of a disordered alloy, made by putting other elements into a structure from the Materials Project or the Crystallography Open Database and relaxing it with the learned potential PET-OMat"}, "values": {"has_imaginary_modes": false, "highest_frequency_cm-1": 882, "optical_frequencies_at_gamma_cm-1": [147, 154, 164, 232, 260, 269, 280, 283, 295, 295, 301, 302, 336, 382, 466, 498, 509, 516, 540, 544, 551, 592, 599, 609, 611, 617, 618, 624, 634, 637, 639, 651, 652, 655, 665, 678, 684, 694, 709, 713, 719, 724, 733, 742, 759], "highest_longitudinal_frequency_at_gamma_cm-1": 882, "frequencies_at_zone_boundary_cm-1": {"q = (1, 0, 1/2)": [109, 114, 156, 172, 172, 206, 214, 258, 269, 286, 301, 305, 317, 330, 343, 345, 378, 402, 464, 474, 501, 503, 531, 546, 593, 599, 610, 617, 620, 627, 632, 634, 641, 644, 647, 648, 658, 681, 684, 700, 708, 710, 717, 739, 747, 755, 792, 830], "q = (0, 0, 1/2)": [111, 116, 161, 166, 191, 209, 219, 269, 272, 284, 302, 308, 327, 358, 368, 370, 384, 386, 449, 477, 496, 503, 509, 516, 580, 594, 607, 607, 613, 620, 621, 628, 644, 649, 661, 665, 672, 676, 692, 707, 712, 715, 724, 733, 740, 743, 817, 854], "q = (1/2, 1/2, 0)": [119, 124, 166, 194, 196, 235, 246, 261, 289, 306, 326, 336, 344, 351, 360, 361, 383, 390, 437, 446, 461, 473, 491, 514, 585, 602, 608, 611, 623, 626, 631, 635, 644, 650, 652, 664, 667, 679, 688, 705, 709, 719, 735, 741, 751, 755, 819, 837], "q = (1/2, 1/2, 1/2)": [121, 127, 166, 192, 196, 230, 245, 262, 291, 310, 327, 332, 345, 350, 359, 362, 384, 389, 438, 449, 457, 477, 489, 515, 587, 599, 606, 609, 620, 625, 628, 635, 646, 649, 653, 664, 675, 678, 696, 701, 711, 712, 728, 742, 757, 771, 804, 838], "q = (1, 0, 0)": [135, 149, 164, 246, 246, 253, 270, 276, 279, 293, 296, 309, 360, 370, 378, 396, 403, 404, 410, 418, 428, 439, 473, 483, 585, 613, 615, 616, 620, 627, 636, 639, 645, 652, 653, 658, 667, 681, 688, 691, 698, 727, 750, 753, 769, 785, 805, 810]}, "dispersion_cm-1": {"(ζ, 0, 0)": {"ζ = 0": [0, 0, 0, 147, 155, 165, 232, 260, 269, 280, 283, 295, 296, 301, 302, 336, 383, 466, 498, 509, 518, 541, 544, 551, 599, 599, 609, 617, 617, 624, 632, 635, 637, 643, 651, 652, 665, 678, 682, 694, 708, 713, 719, 723, 733, 742, 746, 876], "ζ = 1/2*": [105, 112, 145, 175, 189, 234, 237, 252, 264, 280, 286, 308, 313, 337, 339, 362, 368, 448, 459, 474, 483, 505, 516, 527, 586, 605, 608, 616, 620, 624, 631, 633, 642, 647, 654, 656, 658, 677, 679, 704, 708, 714, 726, 742, 755, 756, 780, 853], "ζ = 1": [135, 149, 164, 246, 246, 253, 270, 276, 279, 293, 296, 309, 360, 370, 378, 396, 403, 404, 410, 418, 428, 439, 473, 483, 585, 613, 615, 616, 620, 627, 636, 639, 645, 652, 653, 658, 667, 681, 688, 691, 698, 727, 750, 753, 769, 785, 805, 810]}, "(0, ζ, 0)": {"ζ = 0": [0, 0, 0, 148, 154, 164, 232, 260, 270, 280, 283, 295, 295, 301, 302, 336, 382, 465, 498, 512, 516, 540, 544, 551, 592, 599, 609, 611, 618, 623, 626, 634, 637, 639, 652, 655, 665, 678, 684, 694, 709, 713, 713, 724, 733, 740, 759, 876], "ζ = 1/2*": [121, 126, 156, 193, 203, 261, 268, 274, 295, 305, 306, 308, 317, 327, 352, 367, 403, 431, 444, 458, 459, 468, 474, 491, 589, 608, 610, 617, 618, 627, 631, 637, 643, 647, 655, 663, 668, 681, 684, 697, 711, 714, 745, 748, 761, 773, 786, 843], "ζ = 1": [135, 149, 164, 246, 246, 253, 270, 276, 279, 293, 296, 309, 360, 370, 378, 396, 403, 404, 410, 418, 428, 439, 473, 483, 585, 613, 615, 616, 620, 627, 636, 639, 645, 652, 653, 658, 667, 681, 688, 691, 698, 727, 750, 753, 769, 785, 805, 810]}, "(0, 0, ζ)": {"ζ = 0": [0, 0, 0, 147, 155, 164, 232, 260, 269, 280, 283, 295, 295, 301, 302, 336, 382, 466, 498, 509, 516, 541, 544, 551, 592, 599, 609, 616, 617, 623, 624, 634, 637, 640, 651, 653, 665, 678, 683, 694, 707, 713, 719, 722, 732, 742, 750, 882], "ζ = 1/4*": [75, 76, 130, 156, 164, 198, 227, 259, 272, 274, 277, 308, 309, 332, 334, 341, 392, 426, 481, 496, 507, 525, 532, 533, 585, 602, 604, 610, 617, 620, 621, 633, 638, 647, 649, 663, 665, 677, 685, 702, 709, 712, 724, 728, 737, 744, 784, 872], "ζ = 1/2": [111, 116, 161, 166, 191, 209, 219, 269, 272, 284, 302, 308, 327, 358, 368, 370, 384, 386, 449, 477, 496, 503, 509, 516, 580, 594, 607, 607, 613, 620, 621, 628, 644, 649, 661, 665, 672, 676, 692, 707, 712, 715, 724, 733, 740, 743, 817, 854]}}, "density_of_states": {"bin_width_cm-1": 50, "percent_of_modes": [0, 1, 4, 4, 4, 9, 7, 6, 4, 6, 4, 3, 18, 12, 10, 5, 2, 1]}, "mean_frequency_cm-1": 501, "mean_frequency_by_element_cm-1": {"In": 184, "Al": 425, "N": 608}, "debye_temperature_of_the_mean_frequency_K": 962, "widest_gap_cm-1": 29, "branch_groups": [{"branches": 24, "range_cm-1": [0, 551], "kinetic_energy_percent": {"Al": 68, "N": 20, "In": 12}}, {"branches": 24, "range_cm-1": [580, 882], "kinetic_energy_percent": {"N": 80, "Al": 19}}], "zero_point_energy_meV_per_atom": 93.2, "vibrational_free_energy_meV_per_atom": {"50 K": 93, "100 K": 93, "200 K": 89, "298 K": 80, "600 K": 22, "1000 K": -107}, "vibrational_entropy_J_per_K_mol_atoms": {"50 K": 0.3, "100 K": 1.7, "200 K": 6.3, "298 K": 11.4, "600 K": 24.8, "1000 K": 36.5}, "isochoric_heat_capacity_J_per_K_mol_atoms": {"50 K": 0.8, "100 K": 3.6, "200 K": 10.4, "298 K": 15.6, "600 K": 21.8, "1000 K": 23.7}, "isochoric_specific_heat_at_298_K_J_per_g_K": 0.599, "mean_on_site_force_constant_N_per_m": {"In": 339, "Al": 331, "N": 327}, "rms_displacement_along_one_axis_at_298_K_Å": {"In": 0.059, "Al": 0.057, "N": 0.06}, "rms_displacement_along_one_axis_at_0_K_Å": {"In": 0.032, "Al": 0.042, "N": 0.048}, "rms_displacement_by_axis_at_298_K_Å": {"In": {"a": 0.06, "b": 0.059, "c": 0.059}, "Al": {"a": 0.058, "b": 0.057, "c": 0.057}, "N": {"a": 0.061, "b": 0.06, "c": 0.06}}}, "ground_state": {"method": "r²SCAN", "program": "dft", "energy_above_hull_meV_per_atom": 46, "magnetic_order": "none"}, "notes_on_the_results": {"notes": ["The zone's boundary is listed only where a wave doubles the cell. The softest mode there has 78% of its kinetic energy on In, 11% on N and 11% on Al. In moves furthest."]}, "run_times": {"this_property": ["r²SCAN single point, 57 runs (16 atoms, 4×4×4 k-mesh): 11 to 15 s each on 4 vCPUs (AMD EPYC), summing to 12 min.", "r²SCAN single point, 180 runs (32 atoms, 32 k-points): 4 to 11 s each on 16 vCPUs (AMD EPYC), summing to 24 min.", "r²SCAN DFPT permittivity and Born charges with their ground state (16 atoms, 63 k-points, further k-points of its own for the field's response): 12 s on 16 vCPUs (AMD EPYC).", "phonopy, phonon spectrum and thermal properties from given force constants (16 atoms): 8 s on 4 vCPUs (AMD EPYC).", "phonopy, phonon density of states from given force constants (16 atoms): 13 s on 4 vCPUs (Intel Xeon).", "phonopy, phonon dispersion from given force constants (16 atoms): 2 s on 4 vCPUs (Intel Xeon).", "Together these used 7.3 vCPU-hours."]}}